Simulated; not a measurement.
{"formula": "CuZn3O(PO4)2", "space_group": "C2/m", "property": "magnetic ground state among collinear orders", "method": {"name": "r²SCAN", "program": "dft", "known_error": "On insulators without a U in our tests, it told rightly whether a magnet has a net moment or is an antiferromagnet in 124 of 135, missed measured ordered moments by 0.4 μB on average, and gave an order to 9 of 22 that really have none. Its competing phases and elements may have used one too. Put on one zero, their energies agreed within 0.13 meV per atom in nine of ten, but about one magnetic run in fifty ended in another state."}, "notes": ["The moments are spins alone, and a site's is that within a sphere whose radius is about 0.4 of its atom's shortest bond.", "A label such as O6 counts that element's sites, in the structure's order."], "caution": "Some of these results are doubtful; see the notes after them.", "values": {"magnetic_order": "antiferromagnetic", "kind_of_order_is_decided_in_this_method": true, "net_moment_μB_per_formula_unit": 0.0, "site_moments_μB": {"Cu": [0.72, -0.72], "O6": [0.04, -0.04]}, "list_of_orders": [{"order": "the ground state's order (spins opposed in all of the Cu–Cu pairs at 3.03 Å, all at 4.97 Å, none at 4.99 Å and none at 8.53 Å)", "energy_meV_per_magnetic_atom": -12.1}, {"order": "spins opposed in all of the Cu–Cu pairs at 3.03 Å, all at 4.97 Å, none at 4.99 Å and all at 8.53 Å", "energy_meV_per_magnetic_atom": -12.1}, {"order": "spins opposed in all of the Cu–Cu pairs at 3.03 Å, all at 4.97 Å, all at 4.99 Å and all at 8.53 Å", "energy_meV_per_magnetic_atom": -7.1}, {"order": "spins opposed in all of the Cu–Cu pairs at 3.03 Å, all at 4.97 Å, all at 4.99 Å and none at 8.53 Å", "energy_meV_per_magnetic_atom": -7.1}, {"order": "parallel spins", "energy_meV_per_magnetic_atom": 0}]}, "structure": {"cell": {"a": 9.785, "b": 7.999, "c": 9.714, "beta": 119.28}, "sites": [["Cu", "4g", 0, 0.1893, 0], ["Zn", "4i", 0.1529, 0, 0.6111], ["Zn", "8j", 0.0115, 0.3044, 0.3317], ["P", "4i", 0.2415, 0, 0.3576], ["P", "4i", 0.2981, 0, 0.9989], ["O", "4h", 0, 0.179, 0.5], ["O", "4i", 0.1416, 0, 0.0055], ["O", "4i", 0.2666, 0, 0.8307], ["O", "4i", 0.3118, 0, 0.5431], ["O", "4i", 0.3821, 0, 0.3289], ["O", "8j", 0.1022, 0.3426, 0.9159], ["O", "8j", 0.1477, 0.1594, 0.2891]], "relaxed_in": "r²SCAN", "starting_structure": "a calculated one from the Materials Project"}, "ground_state": {"method": "r²SCAN", "program": "dft", "energy_above_hull_meV_per_atom": 36}, "notes_on_the_results": {"notes": ["By their coarse meshes of k-points, the list's energies can be several meV off.", "In a separate calculation of its elastic constants at 0 K, a strain lowered the structure's energy, so it came out mechanically unstable. These values are for it undistorted.", "Spins are opposed in all of the Cu–Cu pairs at 3.03 Å. The spins form alternating (210) layers, 1.9 Å apart.", "This is the lowest state found from 11 collinear starts. The list's distances and energies, per Cu, are from rougher runs with fewer k-points, on the structure relaxed from parallel spins. With the full k-points, and relaxed only where that promised a gain, this state lies 12.1 meV per Cu below parallel spins. Relaxing this order promised next to no gain, so its structure is the one to which the parallel start relaxed. The list leaves out further states, from −6.3 up.", "Without a U, the gap in r²SCAN of a compound with moments on an open d shell can be several times too narrow."]}}